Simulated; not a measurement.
{"formula": "Sr2MgZrS5", "space_group": "Cmc2_1", "property": "electronic permittivity and Born charges", "method": {"name": "HSE06 perturbation theory, with the ions held, on the structure from r²SCAN", "program": "dft", "known_error": "In our tests of HSE06 on 19 crystals without moments, the electronic permittivity was typically 2% from the measured one, and at worst 35% too low."}, "notes": ["The indices and the reflectance, at normal incidence, hold well below the gap and above the vibrations, and the polarisability is by Clausius and Mossotti's relation. A single permittivity is a mean over directions, and the single index and the reflectance follow from the mean electronic permittivity. The principal indices are listed lowest first, and the birefringence is their spread.", "Tensors have x along a and y in the plane of a and b, and a Born tensor is that of the atom at its site's listed position, with a row for each direction of the field. An element's sites are numbered in the structure's order.", "The structure's stability wasn't tested in HSE06.", "The remaining notes are on the crystal's structure and ground state.", "The gap in r²SCAN is typically 20 to 30% too narrow, by our tests."], "structure": {"cell": {"a": 3.95, "b": 16.83, "c": 12.851}, "sites": [["Sr", "4a", 0, 0.0946, 0], ["Sr", "4a", 0, 0.1305, 0.3636], ["Mg", "4a", 0, 0.4486, 0.219], ["Zr", "4a", 0, 0.2196, 0.6451], ["S", "4a", 0, 0.0668, 0.6127], ["S", "4a", 0, 0.2731, 0.0075], ["S", "4a", 0, 0.3004, 0.2752], ["S", "4a", 0, 0.3667, 0.6712], ["S", "4a", 0, 0.4986, 0.8897]], "relaxed_in": "r²SCAN", "starting_structure": "a calculated one from the Alexandria database"}, "values": {"electronic_permittivity": 5.35, "refractive_index": 2.31, "principal_refractive_indices": [2.19, 2.354, 2.388], "birefringence": 0.199, "reflectance_below_the_gap": 0.157, "electronic_polarisability_Å3_per_formula_unit": 30.2, "electronic_permittivity_tensor": [[5.7, 0, 0], [0, 5.54, 0], [0, 0, 4.8]], "born_charges_e": [{"site": "Sr1", "mean": 2.63, "tensor": [[2.28, 0, 0], [0, 3.06, 0.52], [0, 0.36, 2.54]]}, {"site": "Sr2", "mean": 2.54, "tensor": [[2.4, 0, 0], [0, 2.33, -0.32], [0, -0.09, 2.87]]}, {"site": "Mg", "mean": 1.98, "tensor": [[1.76, 0, 0], [0, 2.43, 0.43], [0, 0.34, 1.75]]}, {"site": "Zr", "mean": 5.07, "tensor": [[6.97, 0, 0], [0, 5.24, 0.36], [0, 0.25, 3.01]]}, {"site": "S1", "mean": -2.29, "tensor": [[-1.88, 0, 0], [0, -3.46, -0.12], [0, -0.19, -1.52]]}, {"site": "S2", "mean": -2.61, "tensor": [[-3.86, 0, 0], [0, -1.53, 0.13], [0, 0.03, -2.44]]}, {"site": "S3", "mean": -2.55, "tensor": [[-3.69, 0, 0], [0, -1.79, -0.06], [0, -0.03, -2.16]]}, {"site": "S4", "mean": -2.47, "tensor": [[-1.83, 0, 0], [0, -3.68, -0.08], [0, -0.25, -1.91]]}, {"site": "S5", "mean": -2.3, "tensor": [[-2.16, 0, 0], [0, -2.61, -0.12], [0, -0.04, -2.13]]}]}, "ground_state": {"method": "r²SCAN", "program": "dft", "energy_above_hull_meV_per_atom": 36, "magnetic_order": "none"}, "run_times": {"this_property": ["HSE06 single point (18 atoms, 12 k-points): 43 s on 16 vCPUs (Intel Xeon).", "HSE06 DFPT permittivity and Born charges with their ground state (18 atoms, 12 k-points, further k-points of its own for the field's response): 1.7 min on 32 vCPUs (AMD EPYC).", "Together these used 65 vCPU-minutes."]}}